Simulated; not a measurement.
{"step": "RuO(cymene)* → RuO* + cymene*", "abbreviations": {"cymene": "p-cymene, C10H14"}, "face": "Ru(0001)", "about": "Part of a network of reactions for the thermal atomic layer deposition of Ru on itself. The slab was cut from the crystal at rev-vdW-DF2's lattice (a = 2.711, c = 4.276 Å), and is 6.4 Å thick, with its lowest 50% of atoms held. In rev-vdW-DF2's tests of this slab with Cl, CO and an adatom, a finer k-mesh than the energies' moved an energy of adsorption by up to 0.01 eV (0.5%), a wider cell (where the site was the same) by 0.01 eV (0.6%), and more held layers by 0.07 eV (3.3%), where the percentages are of those energies' mean size.", "method": "Plane-wave PAW DFT in our DFT code. rev-vdW-DF2 made the structures and vibrations, from starts that learned potentials proposed, and r²SCAN+rVV10, optB88-vdW and RPBE are single points on those structures. optB88-vdW is close kin to rev-vdW-DF2, so their agreement shows little, and RPBE has no dispersion, so it binds large fragments too weakly. A star marks what is adsorbed. Each fragment is alone in its cell on a clean face, where a film that grows is crowded and rough. Energies are electronic, with no zero-point energy unless they say so. The slab is Ru100, with its lowest 50 atoms held, in a cell of 1.59 nm² by 25 Å, with a dipole correction. Its k-mesh is 2×2 shifted for structures and 3×3 shifted for energies, which are extrapolated from a Gaussian smearing of 0.2 eV. Each energy had a search for lower electronic states. rev-vdW-DF2's also tested for a magnet, and the other methods have spin only where it found one. Wavenumbers are with the slab held still, so by the reduced mass the stretch of a bond to one of its atoms is too low, by up to about half where that atom is much the lighter. Reactants and products are each at their lowest found, and apart, from runs that aren't among those timed here. Atoms count as bonded within 1.22 times the sum of their covalent radii plus 0.1 Å, and hollows of different stacking aren't told apart.", "search": "The learned potential PET-MAD began 64 scans, and refined the lowest, which it also tried at 24 other places. Another learned potential climbed from 32 copies of the lowest tops. DFT tried 4 of the lowest paths, and a lower one may exist. Moves between sites and conformers are taken to be faster than the step. One calculator jumped between all these structures, which is the likely cause of any warning on its trajectory's energy.", "known_errors": ["Against 15 barriers of small molecules on Ru, Rh, Ir and NiAl, derived from measurements (three are those of functionals that match molecular beams, one of them RPBE), the mean absolute error was 0.41 eV (46% of the mean size) in rev-vdW-DF2, 0.50 (55%) in r²SCAN+rVV10, 0.35 (39%) in optB88-vdW and 0.16 (18%) in RPBE. On average rev-vdW-DF2 put the 7 from the gas 0.56 eV (77%) too low, the 5 splittings on the surface 0.29 eV (31%) too low and the 3 recombinations 0.28 eV (22%) too high. In rev-vdW-DF2, 29 differences between them of over 0.2 eV (0.87 on average) were 58% off, and 86% had the right sign. So rev-vdW-DF2 missed our pass mark (0.2 eV and 25%, with differences under 50% off and 85% right in sign). RPBE met it. Trends between faces are barely tested. No measured case had a halogen, a precursor or a large ligand, or was on Mo or a silicide.", "In all 26 whole reactions that were checked against tabulated enthalpies (of metal halides, carbonyls and RuO₄), all four methods put the way from the gaseous precursor to the film too far uphill, by a mean 1.6 to 1.9 eV a molecule (47% to 57% of the mean size). Their spread doesn't show this error, and how it's shared among the steps is unknown.", "A random 162 steps were searched again on PET-MAD alone, about three times as hard and from another seed. In rev-vdW-DF2 its top was over 0.1 eV lower (about 14% of a typical barrier) in 24, and that much higher in 11. Only 10 of the lower ones were converged saddles that lead to the products, and those were at most 0.5 eV lower.", "As a test of the program alone, VASP made r²SCAN+rVV10 single points on the same structures for 1099 steps of smaller fragments without spin. Its barriers differed from our DFT code's by a mean 0.004 eV (0.6% of their mean size), and by at most 0.03."], "outcome": "On the lowest proposed path DFT couldn't converge this step's saddle, so the barrier is only an estimate, which may be too high or too low. The top is no stationary point: DFT relaxed it with its reacting coordinates held where PET-MAD's path was highest, and with springs on any other bond within the adsorbate that was about to part. Its distances from the slab were held too, as a first relaxation slid away from that point or was otherwise unsound. ", "reaction_energy_eV": {"rev-vdW-DF2": -0.33, "r²SCAN+rVV10": -0.34, "optB88-vdW": -0.12, "RPBE": 0.37, "range": "0.71 eV, 245% of their mean size (0.22 eV without RPBE)", "signs": "differ, but only by RPBE's"}, "in_rev-vdW-DF2": {"apart": {"RuO(cymene)*": "Ru to 3 Ru; O to 3 Ru", "RuO*": "Ru to 3 Ru", "cymene*": "C to 1 Ru (×5); H to 1 Ru"}, "at_the_top": {"bonds_to_the_slab_Å": {"Ru1–Ru(s)": [2.33, 2.41, 2.58], "O26–Ru(s)": [1.93]}, "own_bonds_Å": {"C2–C6": 1.5, "Ru1–C7": 2.42, "C6–C7": 1.42, "C7–C9": 1.42, "C9–C11": 1.4, "C11–C12": 1.52, "C12–C14": 1.53, "C12–C18": 1.52, "C11–C22": 1.41, "C6–C24": 1.41, "C22–C24": 1.41, "Ru1–O26": 1.89}, "bader_charge_e": -0.39, "bader_charges_e": {"Ru1": 0.41, "C2": 0.01, "C6": -0.0, "C7": -0.12, "C9": -0.02, "C11": -0.01, "C12": 0.06, "C14": 0.03, "C18": 0.01, "C22": -0.07, "C24": -0.09, "O26": -0.81}, "work_function_eV": {"clean": 5.29, "with_it": 4.34}, "d_band_centre_of_the_bonded_atoms_when_clean_eV": -1.46, "largest_move_of_a_slab_atom_Å": 0.18, "wavenumbers_cm-1": "51i 21 45 66 71 74 100 115 124 141 141 175 190 207 230 247 264 302 339 372 401 424 434 506 527 576 618 668 679 745 790 796 866 871 897 905 943 957 981 1005 1034 1072 1101 1115 1142 1179 1194 1250 1268 1286 1327 1341 1354 1358 1366 1401 1402 1416 1431 1442 1448 1463 1494 1536 2696 2858 2858 2933 2941 2950 2960 2980 2998 3005 3010 3018 3036 3106"}}, "notes": ["Whatever has over nine atoms other than H is in a wider cell than the rest. Each energy is taken against its own cell's clean slab."], "run_times": ["a search for a fragment's poses with the learned potential PET-MAD (126 atoms): 431 s on 16 vCPUs (AMD EPYC).", "a search for a step's saddles with the learned potential PET-MAD, 2 runs (126 atoms): 3,744 to 5,409 s each on 16 vCPUs (AMD EPYC).", "rev-vdW-DF2 search for a saddle and its ends in our DFT code, with the learned potential PET-MAD choosing the steps (126 atoms): 8,745 s on 16 vCPUs (AMD EPYC).", "rev-vdW-DF2 relaxation of a slab in our DFT code (100 atoms): 82 s on 16 vCPUs (AMD EPYC).", "rev-vdW-DF2 single point on a slab in our DFT code, with a search for lower electronic states, 3 runs (100 to 126 atoms): 47 to 1,922 s each on 16 vCPUs (AMD EPYC, Intel Xeon).", "r²SCAN+rVV10 single point on a slab in our DFT code, with a search for lower electronic states, 2 runs (100 to 126 atoms): 266 to 611 s each on 16 vCPUs (AMD EPYC).", "optB88-vdW single point on a slab in our DFT code, with a search for lower electronic states, 2 runs (100 to 126 atoms): 78 to 187 s each on 16 vCPUs (AMD EPYC).", "RPBE single point on a slab in our DFT code, with a search for lower electronic states, 2 runs (100 to 126 atoms): 54 to 143 s each on 16 vCPUs (AMD EPYC).", "searches for saddles and their ends with a learned potential, and not DFT (126 atoms): 30 s on one shared H100.", "rev-vdW-DF2 relaxation of a held top in our DFT code, with the learned potential PET-MAD choosing the steps (126 atoms): 160 s on 16 vCPUs (AMD EPYC).", "rev-vdW-DF2 force constants of an adsorbate by finite differences in our DFT code, 5 runs (126 atoms): 1,476 to 1,876 s each on 16 vCPUs (AMD EPYC)."]}